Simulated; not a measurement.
{"formula": "Ba2VSe4", "space_group": "P2_1/m", "property": "magnetic ground state among collinear orders", "method": {"name": "r²SCAN+rVV10", "program": "dft", "known_error": "On insulators without a U in our tests, it told rightly whether a magnet has a net moment or is an antiferromagnet in 124 of 135, missed measured ordered moments by 0.4 μB on average, and gave an order to 9 of 22 that really have none. Its competing phases and elements may have used one too. Put on one zero, their energies agreed within 0.13 meV per atom in nine of ten, but about one magnetic run in fifty ended in another state."}, "notes": ["The moments are spins alone, and a site's is that within a sphere whose radius is about 0.4 of its atom's shortest bond.", "A label such as Se3 counts that element's sites, in the structure's order."], "caution": "Some of these results are doubtful; see the notes after them.", "structure": {"cell": {"a": 6.949, "b": 6.888, "c": 9.328, "beta": 109.42}, "sites": [["Ba", "2e", 0.1964, 0.25, 0.4156], ["Ba", "2e", 0.2907, 0.25, 0.9617], ["V", "2e", 0.7013, 0.25, 0.7863], ["Se", "2e", 0.862, 0.25, 0.0511], ["Se", "2e", 0.9182, 0.25, 0.6407], ["Se", "4f", 0.477, 0.5083, 0.7203]], "relaxed_in": "r²SCAN+rVV10", "starting_structure": "a calculated one from the Alexandria database"}, "values": {"magnetic_order": "ferromagnetic", "kind_of_order_is_decided_in_this_method": false, "net_moment_μB_per_formula_unit": 1.0, "magnetisation_T": 0.055, "site_moments_μB": {"V": 0.96, "Se3": -0.03}, "list_of_orders_from_another_structure_or_filling": [{"order": "spins opposed in half of the V–V pairs at 5.72 Å, half at 6.30 Å and none at 6.98 Å", "energy_meV_per_magnetic_atom": -18.5}, {"order": "spins opposed in half of the V–V pairs at 5.72 Å, half at 6.30 Å and all at 6.98 Å", "energy_meV_per_magnetic_atom": -12.8}, {"order": "spins opposed in all of the V–V pairs at 5.72 Å, none at 6.30 Å and all at 6.98 Å", "energy_meV_per_magnetic_atom": -0.6}, {"order": "parallel spins", "energy_meV_per_magnetic_atom": 0}]}, "ground_state": {"method": "r²SCAN+rVV10", "program": "dft", "energy_above_hull_meV_per_atom": 3}, "notes_on_the_results": {"notes": ["By their coarse meshes of k-points, the list's energies can be several meV off.", "The runs in the list of orders had another structure, spin state or filling of the orbitals than the ground state, so their energies don't measure the coupling of its spins.", "The magnetic order is undecided, since an order that lay near or below parallel spins in rougher runs has no final run on this structure. The values are for the lowest that has one.", "This is the lowest state found from 11 collinear starts. The list's distances and energies, per V, are from rougher runs with fewer k-points, on the structure to which parallel spins first relaxed. With the two compared states relaxed and with the full k-points, the best other state (spins opposed in all of the pairs at 5.72 Å, all at 6.30 Å and none at 6.98 Å) lies 5.1 meV per V higher. The list leaves out further states, from +1.3 up.", "Parallel spins gain 40 meV per V by a distortion that changes the crystal's symmetry, to which an opposed order led.", "A distortion to a lower symmetry shifts atoms by up to 0.01 Å, which is averaged out in the structure that is given.", "Another order, which lay 12.8 meV per V below parallel spins in the rougher runs, has no final run on this state's structure. So their lead may be smaller.", "Calculated moments can open a gap as narrow as this crystal's in one that is really a metal, as r²SCAN's do in TaSe₂, though a real gap may also be wider."]}}